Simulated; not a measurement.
{"formula": "W3.75Ta1.25Si3", "space_group": "I4/mcm", "property": "random alloy", "of": {"alloy": "(W1-xTax)5Si3", "x": 0.25}, "method": {"name": "r²SCAN on a special quasirandom cell of 64 atoms, at 0 K and without the entropy of mixing", "program": "The DFT code, and icet 4.0 for the arrangement", "known_error": "We have no test on such alloys, and in our tests on eight alloys of two metals, the mixing energy missed the measured or fitted one by 17 meV per atom on average, and by 48 in Cu–Au."}, "notes": ["Neither end member was found to have moments, and the cell was calculated without spin.", "Ta is spread evenly over 2 kinds of site, though real atoms may prefer one.", "The formation energy is relative to bcc W, bcc Ta and diamond Si."], "structure": {"cell": {"a": 9.681, "c": 4.994}, "sites": [[{"W": 0.75, "Ta": 0.25}, "4b", 0, 0.5, 0.25], [{"W": 0.75, "Ta": 0.25}, "16k", 0.0751, 0.2229, 0], ["Si", "4a", 0, 0, 0.25], ["Si", "8h", 0.1676, 0.6676, 0]], "relaxed_in": "r²SCAN", "starting_structure": "one between the relaxed W5Si3 and Ta5Si3, both begun in the structure of W5Si3, which is a calculated one from the Materials Project"}, "values": {"mixing_energy_meV_per_atom": -14.5, "interaction_parameter_eV_per_shared_site": -0.123, "formation_energy_eV_per_atom": -0.287, "density_g_per_cm3": 14.19, "volume_Å3_per_atom": 14.63, "volume_above_vegards_law_percent": -0.1}, "ground_state": {"method": "r²SCAN", "program": "dft", "energy_above_hull_meV_per_atom": 27}, "notes_on_the_results": {"notes": ["Among measured and predicted phases the hull is of TaWSi (P-62m), W2Si (Fddd) and W3Si4 (I4/mmm), and lies 41 meV per atom below the end members in this structure, from which the mixing energy is taken.", "The mixing energy takes the end members on the cell's own k-points, and would be −14.3 meV per atom with them on their usual meshes. In our tests on small cells of metals, the k-points left errors of up to 4 meV per atom in the mixing energy.", "The structure is the supercell's average, in W5Si3's symmetry, and the atoms lie up to 0.07 Å from its sites. A learned potential took the relaxation's first steps, and DFT finished it."]}, "run_times": {"this_property": ["r²SCAN single point, 5 runs (16 atoms): from 12 s (45 k-points, spin-polarised) to 18 s (160 k-points, light settings) on 4 vCPUs, summing to 76 s.", "r²SCAN relaxation, 2 runs (16 atoms, 4 steps): 20 s (160 k-points) and 30 s (375 k-points) on 4 vCPUs (Intel Xeon 6975P-C).", "r²SCAN single point with band energies (16 atoms, 192 k-points, bands at 129 k-points): 23 s on 4 vCPUs (AMD EPYC 9R45).", "r²SCAN single point with density of states (16 atoms, 81 k-points, 648-point k-mesh for the density of states): 31 s on 4 vCPUs (Intel Xeon Platinum 8259CL).", "r²SCAN+SOC single point with density of states (16 atoms, 81 k-points, 648-point k-mesh for the density of states): 45 s on 4 vCPUs (AMD EPYC 9R45).", "The learned potential PET-MAD, first guess at the structure, which DFT may not use (16 atoms): 13 s on 4 vCPUs (Intel Xeon).", "r²SCAN single point, 5 runs (16 atoms): from 10 s (160 k-points, light settings) to 35 s (360 k-points) on 4 vCPUs (Intel Xeon), summing to 1.8 min.", "r²SCAN single point, 3 runs: from 39 s (16 atoms, 480 k-points) to 4.6 min (64 atoms, 120 k-points) on 16 vCPUs, summing to 6.2 min.", "r²SCAN relaxation, 2 runs: 12 s (16 atoms, 160 k-points, 4 steps) and 4.5 min (64 atoms, 48 k-points, 5 steps) on 16 vCPUs (Intel Xeon).", "r²SCAN single point with band energies (16 atoms, 180 k-points, bands at 129 k-points): 10 s on 16 vCPUs (AMD EPYC).", "The learned potential PET-MAD, relaxations of the shaken end members, with the choice of their supercell (64 atoms): 24 s on 4 vCPUs (AMD EPYC).", "icet and the learned potential PET-MAD, search for a special quasirandom structure, and its relaxation to start DFT from (64 atoms): 45 s on 4 vCPUs (AMD EPYC).", "Together these used 3.4 vCPU-hours.", "Of these, the runs added for a random alloy's supercell (methods run: r²SCAN, a learned potential) used 3.3 vCPU-hours.", "A calculation may also rest on runs that weren't added for it.", "Its runs, timed or not, include those on its pure end members."]}}